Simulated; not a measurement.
{"formula": "MgScNpO6", "space_group": "P-31c", "property": "effective masses", "method": {"name": "r²SCAN without spin–orbit coupling or phonons, as the bare bands' conductivity masses, averaged over each edge's carriers at 300 K", "program": "The DFT code and BoltzTraP2 26.3.1"}, "notes": ["A carrier's mass is the harmonic mean over directions.", "The distance to the next band is the least at one k-point, among the states within 0.1 eV of the edge.", "Values are capped at 50 mₑ. A heavier mass is only rough, and the interpolation's noise can make it far too light.", "In reality an actinide's 5f bands are much changed by spin–orbit coupling and by correlation, which are left out, so the figures for any edge that is made of them are only a rough guide.", "The remaining notes are on the crystal's structure and ground state.", "Where empty 5f levels set the gap, that in r²SCAN can be far narrower than a hybrid functional's, and we haven't tested it against measurement.", "With spin–orbit coupling a gap in r²SCAN is usually too narrow, so it needn't be nearer the real one than the gap without."], "caution": "Some of these results are doubtful; see the notes after them.", "structure": {"cell": {"a": 5.262, "c": 9.084}, "sites": [["Mg", "2c", "1/3", "2/3", 0.25], ["Sc", "2b", 0, 0, 0], ["Np", "2d", "2/3", "1/3", 0.25], ["O", "12i", 0.0099, 0.3432, 0.6319]], "relaxed_in": "r²SCAN", "starting_structure": "a calculated one from the Alexandria database"}, "values": {"electron_mass_mₑ": "over 50", "electron_masses_by_direction_mₑ": {"in the ab plane": "over 50", "along c": "over 50"}, "electron_density_of_states_mass_mₑ": "over 50", "conduction_bottom_at": "A", "distance_to_the_next_conduction_band_eV": 0.0, "hole_mass_mₑ": 3.5, "hole_masses_by_direction_mₑ": {"in the ab plane": 8.2, "along c": 1.6}, "hole_density_of_states_mass_mₑ": 4.6, "effective_density_of_valence_states_at_300_K_per_cm3": 2.5e+20, "valence_top_at": "Γ", "distance_to_the_next_valence_band_eV": 0.21}, "ground_state": {"method": "r²SCAN", "program": "dft", "energy_above_hull_meV_per_atom": 100, "magnetic_order": "none"}, "notes_on_the_results": {"notes": ["The conduction band comes within 0.02 eV of its bottom at Γ too.", "Electrons, whose edge lies at A: 180 mₑ in the ab plane and 770 along c, with a harmonic mean of 240. Their band comes within 0.02 eV of that edge at Γ, where the gap counts as direct. Their density-of-states mass, with all bands and valleys, is 51 mₑ. Two bands meet at the edge, to within 5 meV.", "The gap of these bands, 1.17 eV, is well under HSE06's with spin–orbit coupling, 2.53, so their edges may be other states than the real ones, or have other shapes."], "on_the_method": {"known_error": "We have no test on bands as narrow as its electrons' and holes', whose masses depend strongly on the functional, and whose real carriers often hop as small polarons."}}, "run_times": {"this_property": ["r²SCAN single point with band energies, 2 runs (18 atoms, 48 k-points): 6 s (bands at 1 k-point) and 23 s (bands at 40 k-points) on 4 vCPUs (Intel Xeon).", "r²SCAN single point with band energies, 4 runs (18 atoms, 48 k-points): from 11 s (bands at 55 k-points) to 33 s (bands at 320 k-points) on 16 vCPUs (Intel Xeon), summing to 91 s.", "BoltzTraP2, band interpolation and Boltzmann transport (18 atoms, 6 bands, 250 irreducible k-points): 7 s on 4 vCPUs (AMD EPYC).", "Together these used 27 vCPU-minutes."]}}